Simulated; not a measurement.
{"formula": "Ca2Ni3AlGe4", "space_group": "P-4m2", "property": "Bader charges", "method": {"name": "r²SCAN, with Bader's analysis of the density", "program": "our DFT code", "known_error": "In our tests on over 100 crystals, our DFT code's and VASP's mean charges of an element differed by 0.01 e in the median, and by about 0.3 e at most, in perchlorates, where our DFT code's match a calculation with all the electrons."}, "notes": ["Sites are numbered by element in the order of the structure's list, and are given only where an element's atoms differ by 0.05 e or more.", "A Bader charge is not an oxidation state: in a salt it's usually smaller, and in an alloy it also counts how the atoms share the space.", "Our own script averages the atoms' charges, and gives any maximum of the density on a bond between two like atoms of a non-metal or metalloid to those atoms.", "Electrons between the atoms, as in an electride, count as an atom's unless the density has a maximum there."], "structure": {"cell": {"a": 4.051, "c": 10.197}, "sites": [["Ca", "2g", 0, 0.5, 0.2586], ["Ni", "1a", 0, 0, 0], ["Ni", "2g", 0, 0.5, 0.6214], ["Al", "1b", 0.5, 0.5, 0], ["Ge", "1c", 0.5, 0.5, 0.5], ["Ge", "1d", 0, 0, 0.5], ["Ge", "2g", 0, 0.5, 0.8528]], "relaxed_in": "r²SCAN", "starting_structure": "a calculated one from the Alexandria database"}, "values": {"mean_charges_e": {"Ca": 1.38, "Ni": -0.48, "Al": 1.7, "Ge": -0.76}, "charges_of_unlike_sites_e": {"Ni1": -0.38, "Ni2": -0.52, "Ge1": -0.15, "Ge2": -0.16, "Ge3": -1.37}, "mean_basin_volumes_Å3": {"Ca": 13.1, "Ni": 15.7, "Al": 8.4, "Ge": 21.4}}, "ground_state": {"method": "r²SCAN", "program": "our DFT code", "energy_above_hull_meV_per_atom": 59, "magnetic_order": "none"}, "run_times": {"this_property": ["Our DFT code, r²SCAN single point with Bader charges (10 atoms, 576 k-points): 57 s on 4 vCPUs (AMD EPYC)."]}}